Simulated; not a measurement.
{"formula": "La2HgO4", "space_group": "C2/m", "property": "refractive index and optical absorption", "method": {"name": "r²SCAN by independent particles, moved to HSE06's gap, without excitons, local fields, phonons or spin–orbit coupling", "program": "dft", "known_error": "In our tests on 54 crystals with direct gaps over 1.2 eV, it missed the refractive index measured below the gap by 3% on average, while Abbe numbers were about a quarter too high, and absorption near the edge was often only half the measured."}, "notes": ["If p, d or f levels of Hg form a band edge, spin–orbit coupling mixes them, which can brighten a weak or forbidden transition, though not one that parity forbids, and can shrink the spread between polarisations. r²SCAN misplaces the f levels of La, so the transitions from or to them are unreliable.", "The onsets share the error of HSE06's gap. In our tests on 150 semiconductors to which it gave 1 to 4 eV, HSE06 missed the measured gap by 0.3 eV on average, and was up to about 1 eV too narrow in ionic ones.", "The remaining notes are on the crystal's structure and ground state.", "The gap in r²SCAN is typically 20 to 30% too narrow, by our tests."], "structure": {"cell": {"a": 14.101, "b": 3.917, "c": 10.386, "beta": 120.31}, "sites": [["La", "4i", 0.1196, 0, 0.4563], ["La", "4i", 0.3401, 0, 0.2017], ["Hg", "4i", 0.3839, 0, 0.8378], ["O", "4i", 0.081, 0, 0.6547], ["O", "4i", 0.2738, 0, 0.3915], ["O", "4i", 0.297, 0, 0.9395], ["O", "4i", 0.463, 0, 0.7256]], "relaxed_in": "r²SCAN", "starting_structure": "a calculated one from the Materials Project"}, "values": {"refractive_index_at_long_wavelengths": 2.04, "electronic_permittivity": 4.18, "refractive_index_at_589_nm": 2.1, "refractive_index_at_589_nm_by_polarisation": {"along b": 2.04, "at 57° from a": 2.05, "at 27° from c": 2.19}, "birefringence_at_long_wavelengths": 0.135, "birefringence_at_589_nm": 0.146, "abbe_number": 29, "onset_of_direct_absorption_at_1_per_μm_eV": 4.26, "onset_above_band_gap_eV": 0.46, "onset_of_direct_absorption_at_10_per_μm_eV": 4.67, "direct_absorption_at_589_nm_per_μm": 0, "efficiency_of_an_ideal_solar_cell_0.5_μm_thick_by_direct_absorption_percent": 0.0}, "ground_state": {"method": "r²SCAN", "program": "dft", "energy_above_hull_meV_per_atom": 0, "magnetic_order": "none"}, "notes_on_the_results": {"notes": ["Every transition is moved up by 1.00 eV, which makes the least direct gap 3.99 eV, as in HSE06. The band gap in HSE06 is 3.80 eV, and without phonons nothing is absorbed between the two.", "The transition across r²SCAN's least direct gap, at Γ, is weak: its Kane energy 2|p|²/m is 0.08 eV, as a mean over polarisations. The first transition at that point whose mean Kane energy is 1 eV or more lies 2.47 eV higher.", "Some polarisation reaches 1 per μm at 4.16 eV, and at 4.35 eV all of them do, a spread of 0.19 eV. The first polarisation lies at 14° from a and the last at 22° from a, 36° apart.", "Up to 11 eV, the mean ε₂, smoothed by 0.1 eV, has peaks of 6.2 at 7.1 eV and 6.8 at 8.0 eV."]}, "run_times": {"this_property": ["HSE06 single point with band energies (14 atoms, 54 k-points, bands at 5 k-points): 37 s on 16 vCPUs (AMD EPYC).", "r²SCAN single point with independent-particle optics (14 atoms, 81 k-points, 164 bands, k·p interpolation between the k-points): 89 s on 4 vCPUs (AMD EPYC).", "r²SCAN single point with independent-particle optics (14 atoms, 81 k-points, 1 k-point for the optics, 73 empty bands): 30 s on 4 vCPUs (AMD EPYC).", "Together these used 18 vCPU-minutes."]}}